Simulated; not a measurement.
{"formula": "Rb2HgSnSe4", "space_group": "I-42m", "property": "band gap", "method": {"name": "HSE06, without phonons or spin–orbit coupling, but for the values that name the coupling", "program": "dft", "known_error": "In our tests on 150 semiconductors to which it gave 1 to 4 eV, HSE06 missed the measured gap by 0.3 eV on average, and was up to about 1 eV too narrow in ionic ones."}, "notes": ["The change that spin–orbit coupling makes to the gap is from HSE06 made self-consistent with it.", "In our tests on 16 gaps under 4 eV, HSE06 with the coupling was 0.2 eV narrower than measured on average, and it can be 1 eV narrower in an ionic crystal."], "values": {"band_gap_eV": 2.44, "gap_type": "direct", "valence_top_at": "Γ", "conduction_bottom_at": "Γ", "least_direct_gap_eV": 2.44, "band_gap_with_spin_orbit_eV": 2.31, "least_direct_gap_with_spin_orbit_eV": 2.31}, "structure": {"cell": {"a": 8.242, "c": 7.067}, "sites": [["Rb", "4c", 0, 0.5, 0], ["Hg", "2a", 0, 0, 0], ["Sn", "2b", 0, 0, 0.5], ["Se", "8i", 0.1681, 0.1681, 0.2679]], "relaxed_in": "r²SCAN+rVV10", "starting_structure": "a calculated one, made by putting other elements into a structure from the Materials Project or the Crystallography Open Database and relaxing it with the learned potential PET-OMat"}, "ground_state": {"method": "r²SCAN+rVV10", "program": "dft", "energy_above_hull_meV_per_atom": 0, "band_gap_eV": 1.94, "band_gap_with_spin_orbit_eV": 1.82, "magnetic_order": "none"}, "run_times": {"this_property": ["HSE06 single point with band energies, 2 runs (8 atoms): 13 s (45 k-points, bands at 7 k-points) and 21 s (3×3×3 k-mesh, bands at 1 k-point) on 16 vCPUs.", "HSE06+SOC single point with band energies (8 atoms, 3×3×3 k-mesh, bands at 1 k-point): 50 s on 16 vCPUs (AMD EPYC 9R45).", "Together these used 22 vCPU-minutes."]}}